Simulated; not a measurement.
{"formula": "CsBSe2", "space_group": "C2/c", "property": "relaxed structure and formation energy", "method": {"name": "r²SCAN+rVV10", "program": "dft"}, "notes": ["A learned potential took the relaxation's first steps, and DFT finished it. No distortion of lower symmetry was looked for, except any that an order of spins or orbitals brings, so the crystal may be unstable against one.", "The hull is built from a list of measured and predicted phases of these elements, in the same method. Most of those were relaxed by a learned potential and then loosely by DFT, which in a few left the potential's cell as it was.", "The formation energy is relative to bcc Cs, α-rhombohedral B and trigonal Se.", "The gap in r²SCAN+rVV10 is typically 20 to 30% too narrow, by our tests."], "structure": {"cell": {"a": 7.071, "b": 12.513, "c": 5.604, "beta": 113.02}, "sites": [["Cs", "4e", 0, 0.1416, 0.25], ["B", "4e", 0, 0.5006, 0.25], ["Se", "8f", 0.1558, 0.4079, 0.0783]], "relaxed_in": "r²SCAN+rVV10", "before_relaxation": {"source": "a calculated one from the Open Quantum Materials Database", "space_group": "C2/c", "cell": {"a": 7.468, "b": 12.804, "c": 5.625, "beta": 111.7}, "sites": [["Cs", "4e", 0, 0.1415, 0.25], ["B", "4e", 0, 0.501, 0.25], ["Se", "8f", 0.1513, 0.4117, 0.0765]]}}, "values": {"formation_energy_eV_per_atom": -0.792, "energy_above_hull_meV_per_atom": 21, "cohesive_energy_eV_per_atom": 3.91, "band_gap_eV": 2.69, "gap_is_direct": false, "least_direct_gap_eV": 2.98, "density_g_per_cm3": 4.39, "volume_Å3_per_atom": 28.52, "magnetic_order": "none", "dimensions_of_bonding": 3, "is_polar": false, "nearest_neighbours_Å": {"B–Se": 2.08, "Cs–Se": 3.63}, "neighbours": {"Cs": "8 Se at 3.63 to 3.75 Å [2 more Se at 4.31 Å]", "B": "4 Se at 2.08 Å", "Se": "2 B at 2.08 Å (85° apart) and 4 Cs at 3.63 to 3.75 Å"}, "shortest_distances_of_other_pairs_Å": {"Cs–B": 3.95}, "lowest_mixture_of_other_formulas": [{"formula": "CsBSe3", "space_group": "P2_1/c", "share_of_atoms": 0.451, "formation_energy_eV_per_atom": -0.706, "structure_is_from": "the Materials Project"}, {"formula": "Cs4B9Se9", "space_group": "P-1", "share_of_atoms": 0.306, "formation_energy_eV_per_atom": -0.712, "structure_is_from": "the Materials Project"}, {"formula": "Cs3BSe3", "space_group": "P2_1/c", "share_of_atoms": 0.243, "formation_energy_eV_per_atom": -1.138, "structure_is_by_analogy": true}], "energy_above_that_mixture_meV_per_atom": 21}, "notes_on_the_results": {"notes": ["Through its 4 Se, B shares edges with 2 B. That count leaves out Cs.", "Another structure of this formula, one built by analogy with a form of CsBS₂, in space group Immm, lies 62 meV per atom above the crystal.", "No moments survive from a start with parallel spins.", "The band gap is indirect, from a point near k = (0, 0.56, 0) to a point near k = (0.3, 0, −0.56). The least direct gap lies at a point near k = (0.27, 0.04, −0.53). Here k is in the reciprocal axes of the conventional cell."], "on_the_method": {"known_error": "On compounds with a large volume per atom in our tests, it missed measured formation enthalpies by 0.06 eV per atom and volumes by 1.7% on average. Its competing phases and elements may have used any of our builds. Put on one zero, their energies agreed within 0.13 meV per atom in nine of ten, but about one magnetic run in fifty ended in another state."}}, "run_times": {"relaxation_and_ground_state": ["The learned potential PET-MAD, first guess at the structure, which DFT may not use (8 atoms): 11 s on 4 vCPUs (AMD EPYC).", "r²SCAN+rVV10 single point, 2 runs (8 atoms): 15 s (162 k-points) and 24 s (45 k-points, spin-polarised) on 4 vCPUs (Intel Xeon).", "r²SCAN+rVV10 relaxation (8 atoms, 45 k-points, 6 steps): 30 s on 4 vCPUs (Intel Xeon).", "r²SCAN+rVV10 single point with band energies (8 atoms, 48 k-points, bands at 99 k-points): 13 s on 16 vCPUs (Intel Xeon).", "r²SCAN+rVV10 single point with band energies, 4 runs (8 atoms, 48 k-points): from 14 s (bands at 17 k-points) to 23 s (bands at 38 k-points) on 4 vCPUs (Intel Xeon), summing to 69 s.", "Together these used 13 vCPU-minutes."]}}